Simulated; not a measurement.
{"series": "The residual resistivity of NiAl (CsCl type) with C between the sites (begun at the place that a DFT search chose)", "what_changes": "their number", "about": "These values are gathered from the members' own records, and the series may have further members that aren't given here. A pair of members is compared in the methods that have both. The methods disagree on it if two put it in opposite orders, each by more than any stated margin, and it's otherwise too close to tell if one is within that margin. Signs are counted likewise. A percentage is null where the mean size is within the margin. Agreement between methods doesn't show that they're right.", "quantities": [{"quantity": "the residual resistivity, in µΩ·cm", "methods_and_checks": ["The Kubo–Greenwood formula on plane-wave DFT in VASP, with our own extrapolation from an added scattering rate η to none, in three random supercells of about 200 sites, with their atoms at rest after relaxations by a learned potential and then PBEsol. The cells' scatter leaves a value unsure by several per cent or more, in all the methods alike, so close members' order is unsure. We didn't calculate whether a crystal would hold so much disorder. We compared about 680 of our results with about 3 defects for each 100 sites, in PBEsol, with the dilute limit by another method and program, which they needn't match exactly. In hosts with ample carriers, about 530 defects with no spin gave a median of 0.99 times that limit, with four fifths between 0.78 and 1.22 times, and all between 0.3 and 2.5. Another 70 weak scatterers, whose limit is under 5 µΩ·cm, gave 0.8 to 2.3 times, and 34 that were run with spin 0.2 to 1.9. In semimetals and other hosts with few carriers, 46 gave 0.1 to 3.3 times. That leaves out the cases that we call unresolved and ten whose guests lay in another place, and no larger amount was compared. The functionals share these errors, so their spread is no bound on them. This method narrowly passed its lab check on crystals. r²SCAN (or PBEsol, for three with moments) was off by a factor of 1.32 on average, where our limit for passing is 1.35, against the measured residual resistivities of 21 crystals with 2 to 26% of vacancies or solutes. It gave 0.6 to 1.3 times the measured value, but 3.5 times for one nitride whose perfect crystal is unstable. It put in the right order all ten pairs that differ only in amount, and whose measured values differ by over 20%. None had interstitials or exchanged atoms, and none was of NiAl, TiN, Ru, Mo, Rh or Ir."], "members": [{"member": "2.8 for each 100 of all its sites", "r²SCAN": 28.6, "PBEsol": 28.5, "LDA": 28.2}, {"member": "6.1 for each 100 of all its sites", "note": "A cell changed its shape by 3%, which a film's surroundings might not allow. A relaxation stopped early, with forces of up to 0.11 eV/Å and pressures of up to 0.5 GPa.", "r²SCAN": 72.1, "PBEsol": 71.7, "LDA": 71.1}, {"member": "11.8 for each 100 of all its sites", "note": "In the relaxation up to 17 of a cell's atoms on sites moved by over 0.6 Å, so many of its defects may have changed their form, and the name says only how they began. A cell changed its shape by 5%, which a film's surroundings might not allow. A relaxation stopped early, with forces of up to 0.13 eV/Å and pressures of up to 0.2 GPa.", "r²SCAN": 139.0, "PBEsol": 135.0, "LDA": 134.0}], "agreement": {"margin": 2.0, "all methods": {"on_each_member's_sign": {"agree": 3, "disagree": 0}, "on_each_pair's_order": {"agree": 3, "disagree": 0}}, "PBEsol against r²SCAN": {"on_each_member's_sign": {"agree": 3, "disagree": 0}, "on_each_pair's_order": {"agree": 3, "disagree": 0}, "mean_difference": -1.5, "mean_absolute_difference_as_percent_of_the_mean_size": 1.9, "mean_absolute_difference_in_changes_between_members_as_percent_of_their_mean_size": 3.5}, "LDA against r²SCAN": {"on_each_member's_sign": {"agree": 3, "disagree": 0}, "on_each_pair's_order": {"agree": 3, "disagree": 0}, "mean_difference": -2.13, "mean_absolute_difference_as_percent_of_the_mean_size": 2.7, "mean_absolute_difference_in_changes_between_members_as_percent_of_their_mean_size": 4.2}}}]}